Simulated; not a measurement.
{"step": "HI* → H* + I*", "covered_by": "CO*, 10 in the cell, or 9.9 a nm²", "face": "Rh(111)", "about": "Part of a network of reactions for the thermal atomic layer deposition of Rh on itself. The slab was cut from the crystal at rev-vdW-DF2's lattice (a = 3.811 Å), and is 6.6 Å thick, with its lowest 50% of atoms held. In rev-vdW-DF2's tests of this slab with Cl, CO and an adatom, a finer k-mesh than the energies' moved an energy of adsorption by up to 0.01 eV (0.6%), a wider cell (where the site was the same) by 0.04 eV (2.1%), and more held layers by 0.06 eV (3.0%), where the percentages are of those energies' mean size. The clean slab has no moment in rev-vdW-DF2, but r²SCAN+rVV10 has a magnetic state that is 3 meV an atom lower, which isn't used.", "method": "Plane-wave PAW DFT in our DFT code. rev-vdW-DF2 made the structures and vibrations, from starts that learned potentials proposed, and r²SCAN+rVV10, optB88-vdW and RPBE are single points on those structures. optB88-vdW is close kin to rev-vdW-DF2, so their agreement shows little. RPBE has no dispersion, so it binds large fragments too weakly, to the slab and to each other. A star marks what is adsorbed. Energies are electronic, with no zero-point energy unless they say so. PET-MAD ran with D3 dispersion. The slab is Rh64, with its lowest 32 atoms held, in a cell of 1.01 nm² by 22.5 Å, with a dipole correction. Its k-mesh is 2×2 shifted for structures and 3×3 shifted for energies, which are extrapolated from a Gaussian smearing of 0.2 eV. Each energy had a search for lower electronic states. rev-vdW-DF2's also tested for a magnet, and the other methods have spin only where it found one. In a bond or a structure the slab's atoms are marked (s) and the layer's (l), and z is from the slab's highest atom under the layer alone. Atoms count as bonded within 1.22 times the sum of their covalent radii plus 0.1 Å, and hollows of different stacking aren't told apart. Wavenumbers are with the slab held still, so by the reduced mass the stretch of a bond to one of its atoms is too low, by up to about half where that atom is much the lighter. The layer is held still too, so the stretch of a heavy atom's bond to one of its light atoms can be several times too low. The layer's copies are spectators, and whatever the equation names is added to them. Every structure has that same count, which stay whole on the slab but are arranged anew, and its energy is taken against the layer alone, as its own search arranged it, which needn't be the lowest way. What is added can squeeze the spectators into the rest of a small cell, which can cost more than on a wide face at this coverage. Only a metal atom that is added, bare or in a complex, may bond to spectators, and not if one of its ligands is their like. Any other bond to one counts as another species, and so as another step. Whether such a layer would form, or last at a process's temperature, isn't tested here. Each reactant and product is at its lowest found, in a cell of its own with the whole layer.", "the_layer_alone_in_rev-vdW-DF2": {"copies_by_their_bonds": {"C to 3 Rh": 6, "C to 2 Rh": 2, "C to 1 Rh": 2}}, "search": "The learned potential PET-MAD began 18 scans and 40 guesses with the bonds half made, tried tops in 32 further arrangements of the spectators, and refined the lowest. DFT tried 3 of its lowest paths, and a lower one may exist. Moves between sites, of the spectators too, are taken to be faster than the step.", "known_errors": ["Against 15 barriers of small molecules on Ru, Rh, Ir and NiAl, derived from measurements (three are those of functionals that match molecular beams, one of them RPBE), the mean absolute error was 0.41 eV (46% of the mean size) in rev-vdW-DF2, 0.50 (55%) in r²SCAN+rVV10, 0.35 (39%) in optB88-vdW and 0.16 (18%) in RPBE. On average rev-vdW-DF2 put the 7 from the gas 0.56 eV (77%) too low, the 5 splittings on the surface 0.29 eV (31%) too low and the 3 recombinations 0.28 eV (22%) too high. In rev-vdW-DF2, 29 differences between them of over 0.2 eV (0.87 on average) were 58% off, and 86% had the right sign. So rev-vdW-DF2 missed our pass mark (0.2 eV and 25%, with differences under 50% off and 85% right in sign). RPBE met it. Trends between faces are barely tested. No measured case had a halogen, a precursor or a large ligand, or was on Mo or a silicide.", "That check is of clean faces. Among spectators only two values were checked, water's binding among O on Ru and CO's barrier to burning among O on Rh (with 0.44 of a layer, against the measured 0.5), and the mean absolute error was 0.18 eV (20% of the mean size) in rev-vdW-DF2, 0.33 (37%) in r²SCAN+rVV10, 0.18 (21%) in optB88-vdW and 0.27 (30%) in RPBE. These are too few for a pass.", "A lower arrangement may exist. A fragment that is no step's reactant has seldom had such a start.", "Of 161 random states and tops on covered faces, a search twice as long from another seed found one lower by over 0.1 eV for 29 (18%), by 1.12 eV at most, and only a higher one for 25. It found one for 1 of the 2 that had none.", "In 14 random cases with no spin in the narrower cells, VASP's r²SCAN+rVV10 gave the saddles' heights over their two ends within 0.008 eV of this program's on average (1.0% of their mean size), and 0.04 eV at worst."], "outcome": "The top is a saddle that was converged on DFT's forces, with a negative curvature along its mode. DFT relaxations from its two sides gave the structures before and after it. Those could stop at 0.05 eV/Å, so either may be a shelf and no true minimum.", "top_above_the_reactants_eV": {"covered": {"rev-vdW-DF2": 0.59, "r²SCAN+rVV10": 0.56, "optB88-vdW": 0.44, "RPBE": 0.44, "range": "0.15 eV, 30% of their mean size (0.15 eV without RPBE)"}}, "top_above_the_free_molecule_eV": {"covered": {"rev-vdW-DF2": 0.03, "r²SCAN+rVV10": -0.19, "optB88-vdW": 0.0, "RPBE": 1.24, "range": "1.43 eV, 392% of their mean size (0.22 eV without RPBE)", "signs": "differ, but only by RPBE's"}}, "top_above_the_products_eV": {"covered": {"rev-vdW-DF2": 1.57, "r²SCAN+rVV10": 1.81, "optB88-vdW": 1.58, "RPBE": 1.61, "range": "0.24 eV, 15% of their mean size (0.24 eV without RPBE)"}}, "reaction_energy_eV": {"covered": {"rev-vdW-DF2": -0.98, "r²SCAN+rVV10": -1.25, "optB88-vdW": -1.14, "RPBE": -1.17, "range": "0.27 eV, 24% of their mean size (0.27 eV without RPBE)", "signs": "agree"}, "clean": {"rev-vdW-DF2": -2.03, "r²SCAN+rVV10": -2.27, "optB88-vdW": -1.93, "RPBE": -1.83}}, "rates": {"about": "By transition-state theory, at kT/h over the highest in free energy of the top and the two sides, with no tunnelling, diffusion or count of equivalent paths. Where two fragments meet, a constant is per site, and is to be multiplied by both coverages. The adsorbate's atoms vibrate harmonically on a rigid slab, with imaginary modes and those under 50 cm⁻¹ raised to that, which understates the entropy of what is loosely bound. They leave out the layer's own vibrations and the entropy of its arrangements.", "°C": [200, 300, 400], "forward": {"rev-vdW-DF2_zero_point_change_to_the_top_eV": -0.03, "rev-vdW-DF2_prefactor_over_the_top_at_300_°C_per_s": "3.5e+12", "log10_rate_constant_per_s": {"rev-vdW-DF2": [6.6, 7.7, 8.4], "r²SCAN+rVV10": [6.9, 7.9, 8.6], "optB88-vdW": [8.2, 9.0, 9.5], "RPBE": [8.2, 9.0, 9.5], "range": [1.6, 1.3, 1.1], "range_without_RPBE": [1.6, 1.3, 1.1]}}, "backward": {"rev-vdW-DF2_zero_point_change_to_the_top_eV": -0.03, "rev-vdW-DF2_prefactor_over_the_top_at_300_°C_per_s": "2.8e+13", "log10_rate_constant_per_s": {"rev-vdW-DF2": [-3.0, -0.1, 2.0], "r²SCAN+rVV10": [-5.5, -2.2, 0.2], "optB88-vdW": [-3.1, -0.1, 1.9], "RPBE": [-3.4, -0.4, 1.7], "range": [2.5, 2.1, 1.8], "range_without_RPBE": [2.5, 2.1, 1.8]}}, "from_the_gas": {"about": "Of an ideal gas that is trapped at every collision, and then either leaves or takes this step, on 15 sites a nm². It assumes a free way to where the path begins, which may be a ready hole in the layer, so the real chance may be orders of magnitude lower.", "collisions_per_site_and_s_at_10_Pa": [7100.0, 6500.0, 6000.0], "log10_chance_per_collision_if_the_way_in_is_free": {"rev-vdW-DF2": [-3.1, -2.9, -2.8], "r²SCAN+rVV10": [-0.8, -1.0, -1.2], "optB88-vdW": [-2.8, -2.7, -2.6], "RPBE": [-16.0, -13.5, -11.8], "range": [15.2, 12.5, 10.6], "range_without_RPBE": [2.3, 1.9, 1.6]}}}, "in_rev-vdW-DF2": {"apart": {"HI*": "I to 1 Rh", "H*": "H to 3 Rh", "I*": "I to 3 Rh"}, "along_the_path": {"before": {"eV_against_the_top_on_the_structures_mesh": -0.42, "parting_I1–H2_Å": 1.66, "bonded": "I to 1 Rh"}, "top": {"eV_against_the_top_on_the_structures_mesh": 0.0, "parting_I1–H2_Å": 1.69, "bonded": "I to 1 Rh"}, "after": {"eV_against_the_top_on_the_structures_mesh": -1.15, "parting_I1–H2_Å": 3.03, "bonded": "I to 3 Rh; H to 3 Rh"}}, "at_the_top": {"bonds_to_the_slab_Å": {"I1–Rh(s)": [2.75]}, "own_bonds_Å": {"I1–H2": 1.69}, "bader_charge_e": 0.29, "bader_charges_e": {"I1": 0.26, "H2": 0.03}, "work_function_eV": {"the_layer_alone": 7.07, "with_it": 6.53}, "wavenumbers_cm-1": "509i 48 84 98 543 1680", "to_the_nearest_spectators_Å": ["H2–C(l) 2.22", "I1–O(l) 2.98", "I1–O(l) 3.28"], "structure_Å": "I1 0.00 0.00 2.56; H2 -0.35 1.50 1.86; Rh(s) 0.40 0.21 -0.16; C(l) 0.53 3.48 1.36; O(l) 0.48 -2.95 2.50; O(l) -2.46 2.17 2.61"}}, "notes": ["On the clean face's lowest proposed path DFT found no saddle, as it only falls towards the products, so there is no top to compare.", "In RPBE the reactant lies above the free molecule at this structure, so barriers and rates from that state mean little there."], "doubts": ["The barrier to getting through the layer from the gas has no estimate here, and may be what limits this step.", "Some of these results are doubtful; see the notes after them."], "notes_on_the_results": {"doubts": ["In rev-vdW-DF2 1 of 2 starts of HI* on the clean face didn't stay as they were. The lowest of those became H* + I*, 1.99 eV below the given state, which may be short-lived."]}, "run_times": ["a search for a fragment's layers with the learned potential PET-MAD (104 atoms): 1,546 s on 16 vCPUs (AMD EPYC).", "anneals by molecular dynamics, and relaxations with a learned potential, and not DFT (84 atoms): 80 s on one shared H100.", "relaxations with a learned potential, and not DFT (84 atoms): 2 s on one shared H100.", "rev-vdW-DF2 relaxation of a slab in our DFT code, 4 runs (84 atoms): 51 to 101 s each on 16 vCPUs (AMD EPYC).", "rev-vdW-DF2 single point on a slab in our DFT code, with a search for lower electronic states, 4 runs (84 to 86 atoms): 41 to 427 s each on 16 vCPUs (AMD EPYC, Intel Xeon).", "a search for a fragment's poses with the learned potential PET-MAD (66 atoms): 242 s on 16 vCPUs (AMD EPYC).", "a search for a step's saddles with the learned potential PET-MAD, 2 runs (66 to 86 atoms): 932 to 1,317 s each on 16 vCPUs (AMD EPYC).", "a search for a fragment's poses among spectators with the learned potential PET-MAD (86 atoms): 349 s on 16 vCPUs (Intel Xeon).", "rev-vdW-DF2 search for a saddle and its ends in our DFT code, with the learned potential PET-MAD choosing the steps (86 atoms): 753 s on 16 vCPUs (AMD EPYC).", "r²SCAN+rVV10 single point on a slab in our DFT code, with a search for lower electronic states, 2 runs (84 to 86 atoms): 127 to 326 s each on 16 vCPUs (AMD EPYC, Intel Xeon).", "optB88-vdW single point on a slab in our DFT code, with a search for lower electronic states, 2 runs (84 to 86 atoms): 63 to 64 s each on 16 vCPUs (AMD EPYC).", "RPBE single point on a slab in our DFT code, with a search for lower electronic states, 2 runs (84 to 86 atoms): 41 to 76 s each on 16 vCPUs (AMD EPYC, Intel Xeon).", "rev-vdW-DF2 force constants of an adsorbate by finite differences in our DFT code (86 atoms): 203 s on 16 vCPUs (Intel Xeon)."]}